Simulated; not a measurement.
{"formula": "Na6HgF12", "space_group": "R-3", "property": "relaxed structure and formation energy", "method": {"name": "r²SCAN", "program": "dft", "known_error": "On oxides and halides in our tests, it missed measured formation enthalpies by 0.07 eV per atom and volumes by 1% on average. Its competing phases and elements may have used any of our builds. Put on one zero, their energies agreed within 0.13 meV per atom in nine of ten, but about one magnetic run in fifty ended in another state."}, "notes": ["The values with spin–orbit coupling rest on a further run, with no atom moved and the spins started along c. All the others leave it out.", "The hull is built from a list of measured and predicted phases of these elements, in the same method. Most of those were relaxed by a learned potential and then loosely by DFT, which in a few left the potential's cell as it was.", "The states at the Fermi level are averaged over about 0.1 eV.", "A label such as F1 counts that element's sites, in the structure's order.", "The formation energy is relative to bcc Na, solid Hg and F₂ molecules.", "Our list of phases has no other structure of this formula, so none was compared.", "Without a U, r²SCAN can turn an insulating oxide or halide with moments into a metal.", "r²SCAN can give a metal moments that are too large, or that the real one lacks, and can choose the wrong order."], "caution": "Some of these results are doubtful; see the notes after them.", "structure": {"cell": {"a": 9.899, "c": 9.313}, "sites": [["Na", "18f", 0.0596, 0.2599, 0.6445], ["Hg", "3a", 0, 0, 0], ["F", "18f", 0.0523, 0.2023, 0.8889], ["F", "18f", 0.0583, 0.2383, 0.3959]], "relaxed_in": "r²SCAN", "before_relaxation": {"source": "a calculated one from the Alexandria database", "space_group": "R-3", "cell": {"a": 10.112, "c": 9.519}, "sites": [["Na", "18f", 0.0616, 0.261, 0.647], ["Hg", "3a", 0, 0, 0], ["F", "18f", 0.0532, 0.2052, 0.8896], ["F", "18f", 0.0609, 0.2387, 0.3977]]}}, "values": {"formation_energy_eV_per_atom": -2.112, "energy_above_hull_meV_per_atom": 51, "cohesive_energy_eV_per_atom": 3.03, "band_gap_eV": 0.0, "states_at_fermi_level_per_eV_per_atom": 0.5, "unenhanced_sommerfeld_coefficient_mJ_per_K2_per_mol_of_atoms": 1.17, "density_g_per_cm3": 3.57, "volume_Å3_per_atom": 13.87, "magnetic_order": "ferromagnetic", "kind_of_order_is_decided_in_this_method": true, "net_moment_μB_per_formula_unit": 4.0, "formation_energy_with_spin_orbit_eV_per_atom": -2.118, "band_gap_with_spin_orbit_eV": 0.0, "states_at_fermi_level_with_spin_orbit_per_eV_per_atom": 0.49, "dimensions_of_bonding": 3, "is_polar": false, "nearest_neighbours_Å": {"Hg–F": 2.08, "Na–F": 2.24}, "neighbours": {"Na": "7 F at 2.24 to 2.45 Å", "Hg": "6 F at 2.08 Å [HgF₆ octahedron, angles 83 to 97°]", "F1": "1 Hg at 2.08 Å and 3 Na (1 at 2.34, 1 at 2.42 and 1 at 2.45 Å)", "F2": "4 Na (1 at 2.24, 1 at 2.30 and 2 at 2.32 Å)"}, "shortest_distances_of_other_pairs_Å": {"Na–Hg": 3.56, "Na–Na": 3.56}, "lowest_mixture_of_other_formulas": [{"formula": "NaF", "space_group": "Fm-3m", "share_of_atoms": 0.526, "formation_energy_eV_per_atom": -2.951, "structure_is_from": "the Materials Project"}, {"formula": "NaHgF4", "space_group": "I4/mcm", "share_of_atoms": 0.316, "formation_energy_eV_per_atom": -1.907, "structure_is_by_analogy": true}, {"formula": "F2", "space_group": "C2/c", "share_of_atoms": 0.158, "formation_energy_eV_per_atom": -0.048, "structure_is_from": "the Materials Project"}], "energy_above_that_mixture_meV_per_atom": 51}, "notes_on_the_results": {"notes": ["DFT reaches this structure both by itself and after a learned potential has taken the relaxation's first steps. No distortion of lower symmetry was looked for, except any that an order of spins or orbitals brings, so the crystal may be unstable against one.", "Through its 7 F, Na shares edges with 8 Na and 1 Hg, and corners with 2 Na and 1 Hg. Through its 6 F, Hg shares edges with 6 Na, and corners with 6 Na.", "The Hg ions lie on a symmetry axis and, by a rough count from the net moment, may have their d level partly filled. Uniform strains that split it led to no clearly lower state, but no run started from a Jahn–Teller distortion that alternates from ion to ion. So r²SCAN could have missed a gap that needs such a distortion, or an order of the orbitals or charges.", "Its Fermi level lies about 0.2 eV above a gap of about 0.7 eV, with 1 electron between them for every 19 atoms."]}, "run_times": {"relaxation_and_ground_state": ["The learned potential PET-MAD, first guess at the structure, which DFT may not use (19 atoms): 14 s on 4 vCPUs (AMD EPYC).", "r²SCAN single point, 4 runs (19 atoms): from 16 s (100 k-points, light settings) to 28 s (54 k-points, spin-polarised) on 4 vCPUs (Intel Xeon), summing to 96 s.", "r²SCAN single point, 11 runs (spin-polarised): from 9 s (19 atoms, 100 k-points, light settings) to 91 s (76 atoms, 32 k-points, light settings) on 16 vCPUs, summing to 5.3 min.", "r²SCAN relaxation, 3 runs (spin-polarised): from 17 s (19 atoms, 4×4×4 k-mesh, 5 steps) to 69 s (19 atoms, 160 k-points, 11 steps) on 16 vCPUs (Intel Xeon), summing to 2.4 min.", "r²SCAN single point with band energies, 2 runs (19 atoms, 325 k-points, spin-polarised): 14 s (bands at 6 k-points) and 86 s (bands at 172 k-points) on 16 vCPUs.", "r²SCAN single point with density of states (19 atoms, 100 k-points, 800-point k-mesh for the density of states, spin-polarised): 30 s on 16 vCPUs (Intel Xeon).", "r²SCAN+SOC single point with density of states (19 atoms, 100 k-points, 800-point k-mesh for the density of states): 90 s on 16 vCPUs (Intel Xeon).", "Together these used 3.2 vCPU-hours."]}}